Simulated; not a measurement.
{"material": "amorphous SiO₂/largely crystalline HfO₂ with an oxide layer of 75% Mg and 25% Ta", "family": "dipole layers between amorphous silica and largely crystalline hafnia", "design": {"dopant": "Mg", "codopant": "Ta", "share": 25}, "added_cations_1e14_per_cm2": {"Mg": 5.44, "Ta": 1.81}, "method": "Learned potentials made this structure. NEP89 quenched the two films, and PET-MAD relaxed them, and then, with every mass set to 25 u, melted the middle of the stack at 5000 K, held it at 3200 K for 4.5 ps, cooled it to 1400 K in 9 ps and then to 100 K, and relaxed it. r²SCAN at 500 eV (PAW, Γ point, dipole correction) then relaxed it for up to 12 steps, towards 0.12 eV/Å. Atoms tagged 0 stayed where the potentials put them, and those tagged 2 moved as one body. The undoped stacks' and crystalline oxides' values were calculated beforehand in the DFT code, with the same PAW files. A threshold shift is the vacuum step of a blank, which is the same stack with a layer of HfO₂, less this stack's.", "check_against_measurements": "This method missed its check: for six elements, differences between mean shifts were 0.32 V off, where 0.25 was allowed and predicting no change gives 0.44. That supports a large change's direction, and not its size. The other quantities are unchecked.", "limits": "There is no silicon channel, gate metal or fixed charge, and the layer was put at the interface by hand. The potentials have no explicit long-range electrostatics. PET-MAD's energies favour large dipoles more than r²SCAN's do, so it probably exaggerates differences between layers. The slab's free faces can set its gap. The melt's height is fixed by an assumed volume for each oxide, which the added thickness mostly repeats.", "note": "This is one small glass. Its step scatters from glass to glass by 0.6 to 1.2 V, depending on the layer, so only the mean of many is a prediction. A state's shares are as the DFT code divides it among the atoms, and another division would give other shares.", "zero_of_the_shifts": "The blank only adds HfO₂ to HfO₂, which should shift nothing, yet its vacuum step lies 0.26 ± 0.05 V from that of the stack with no layer, for an unknown cause. So the zero of these shifts is unsure by about that much, and those from the blank were mostly more negative than the measured ones.", "threshold_shift_of_all_cells_V": {"mean": -0.267, "standard_error": 0.081, "cells": 128, "mean_from_the_stack_with_no_layer": -0.003}, "r2SCAN": {"vacuum_step_hafnia_less_silica_eV": -1.574, "slab_gap_eV": 3.354, "highest_filled_state_shares": {"Si": 0.02, "O": 0.95, "Hf": 0.01, "Mg": 0.02, "Ta": 0.0}, "lowest_empty_state_shares": {"Si": 0.0, "O": 0.51, "Hf": 0.48, "Mg": 0.0, "Ta": 0.0}, "threshold_shift_V": 0.414, "largest_force_left_eV_per_angstrom": 0.094, "dopants": {"Mg": {"effective_coordination_number": 4.47, "oxygen_bond_angstrom": 2.067, "share_of_its_oxygens_on_Si": 0.45, "share_of_its_oxygens_on_Hf": 0.55}, "Ta": {"effective_coordination_number": 4.44, "oxygen_bond_angstrom": 1.909, "share_of_its_oxygens_on_Si": 0.22, "share_of_its_oxygens_on_Hf": 0.67}}, "Si_O_Si_bridges": 43, "oxygens_on_one_Si": 11, "O_O_bonds": 0}, "structure_from_the_learned_potentials": {"cell_angstrom": [10.5, 10.5, 29.0], "elements": "Si Si O O Si O Si O Si Si O O O O O O Si O O Si O O Si O O O O O Si O O O O Si O O Si Si O O Si O Si Si O O Si Si O O O O O O Si O O O O O O O Si O O Si O Si Si O O Si O O O O O O Hf O Hf O O O Hf O O O O O O O Hf O O Hf O O O Hf O Hf Hf Hf Hf O Hf O Hf Hf O Hf O O O O O Hf O O Hf Hf O O Hf Hf O O O O O O O O O Hf Hf O O O Hf O Hf Hf O Mg O Mg O O O Mg O Mg Mg O Ta O Ta O Mg O O", "tags": "0101000011100001110111100100111111100110000111000101011000111001111011102221111221112111112212221111212212212112212121122121211112111222112111121111111111111111111", "positions_angstrom": [[4.026, 0.804, 6.273], [7.857, 3.496, 12.085], [7.85, 9.579, 5.427], [7.652, 6.646, 10.071], [6.425, 9.243, 6.185], [7.815, 1.216, 8.641], [9.622, 6.257, 6.102], [5.628, 2.714, 8.92], [4.571, 8.126, 10.719], [2.596, 2.678, 10.931], [1.553, 5.398, 11.839], [0.784, 2.546, 5.582], [5.471, 4.987, 5.633], [0.204, 5.222, 5.402], [9.85, 6.064, 7.721], [5.212, 7.597, 9.321], [6.806, 1.916, 9.72], [1.44, 10.04, 9.618], [6.724, 6.075, 7.694], [6.313, 6.4, 9.201], [10.371, 4.362, 9.786], [3.488, 3.9, 10.319], [0.148, 4.44, 11.408], [9.876, 7.841, 5.755], [8.093, 5.905, 5.593], [5.838, 8.704, 11.534], [2.8, 4.302, 5.521], [1.184, 4.244, 7.595], [8.197, 6.269, 11.536], [6.266, 0.768, 10.755], [1.642, 6.221, 9.281], [2.42, 1.837, 9.566], [3.934, 4.278, 13.351], [4.668, 3.995, 9.224], [5.63, 5.109, 9.858], [3.598, 0.368, 7.806], [8.024, 10.09, 8.55], [2.04, 6.552, 10.822], [3.514, 8.153, 14.091], [4.524, 2.376, 6.117], [1.084, 0.961, 5.885], [5.212, 10.276, 5.801], [9.383, 9.387, 5.997], [6.966, 9.891, 11.348], [6.94, 2.785, 13.158], [3.387, 1.99, 12.16], [1.238, 4.073, 5.983], [2.177, 0.593, 8.595], [4.113, 4.438, 7.774], [3.532, 9.342, 10.696], [6.049, 7.687, 5.786], [3.635, 6.835, 11.261], [2.629, 0.649, 5.405], [8.025, 9.548, 10.105], [4.84, 7.759, 15.02], [6.734, 9.429, 7.787], [9.28, 9.691, 7.602], [1.032, 0.646, 7.473], [7.649, 3.005, 10.566], [1.145, 3.05, 11.567], [1.303, 7.936, 11.206], [10.432, 10.447, 5.304], [4.257, 4.004, 6.217], [4.331, 7.892, 16.619], [7.306, 5.066, 12.248], [1.932, 9.432, 11.029], [7.585, 10.116, 12.835], [0.467, 5.274, 8.615], [3.396, 2.768, 13.635], [8.027, 7.557, 12.475], [1.584, 10.043, 12.474], [6.55, 6.152, 6.1], [5.546, 9.896, 22.884], [8.012, 8.477, 21.542], [2.996, 10.02, 22.997], [10.041, 4.099, 15.024], [2.002, 2.71, 14.407], [0.291, 1.2, 21.032], [5.438, 2.358, 16.296], [0.019, 10.047, 23.04], [9.848, 1.473, 22.688], [9.366, 9.969, 18.663], [0.278, 8.378, 20.998], [4.606, 2.13, 14.546], [9.615, 4.81, 22.555], [3.987, 9.946, 18.58], [9.04, 2.727, 19.819], [9.081, 6.793, 19.522], [1.639, 5.093, 16.968], [0.145, 4.941, 20.886], [3.107, 6.677, 22.925], [8.036, 4.625, 21.371], [4.751, 1.298, 19.194], [0.611, 3.136, 22.834], [8.48, 6.502, 23.015], [6.767, 10.081, 21.314], [1.138, 1.569, 17.351], [8.879, 1.78, 17.42], [5.489, 5.022, 20.915], [2.723, 6.689, 17.63], [5.575, 1.421, 21.079], [5.328, 8.422, 18.579], [4.251, 8.359, 22.436], [1.941, 3.132, 21.308], [10.468, 5.899, 15.806], [2.764, 8.386, 21.022], [1.652, 10.083, 21.391], [9.302, 4.602, 17.367], [4.303, 1.173, 22.688], [1.464, 8.88, 14.132], [1.959, 10.142, 15.454], [9.673, 8.152, 22.592], [0.42, 6.562, 22.896], [5.583, 8.224, 20.7], [2.841, 4.924, 21.081], [1.194, 3.082, 19.334], [5.828, 1.863, 23.696], [5.237, 4.552, 18.865], [6.394, 10.362, 19.3], [8.698, 3.082, 23.396], [6.977, 6.451, 21.498], [2.379, 3.22, 17.716], [8.086, 0.992, 21.966], [1.561, 6.713, 19.273], [4.37, 5.06, 22.59], [9.086, 4.644, 19.389], [7.011, 8.375, 17.654], [1.722, 8.398, 17.444], [4.406, 6.514, 18.781], [3.527, 3.137, 22.759], [1.331, 10.206, 19.267], [7.11, 5.285, 18.788], [9.488, 3.511, 12.317], [5.599, 6.889, 22.872], [2.781, 1.268, 21.167], [1.734, 6.587, 21.327], [10.27, 1.358, 18.929], [6.01, 2.586, 18.36], [6.059, 4.416, 23.376], [3.731, 3.104, 19.457], [2.313, 10.376, 17.366], [9.832, 8.971, 14.37], [0.006, 8.238, 18.822], [6.888, 2.93, 22.457], [9.718, 5.854, 11.61], [0.202, 2.611, 13.758], [1.316, 6.795, 14.627], [7.286, 1.085, 14.092], [9.077, 1.8, 14.692], [6.654, 0.838, 16.08], [5.063, 6.222, 14.58], [7.682, 10.426, 17.648], [8.513, 6.66, 15.115], [3.183, 6.059, 13.589], [5.855, 4.532, 13.866], [9.922, 7.297, 17.149], [8.727, 3.06, 16.05], [6.292, 8.545, 14.81], [8.126, 8.226, 14.185], [4.187, 4.231, 17.142], [8.071, 6.741, 17.652], [3.706, 1.565, 17.299], [6.942, 3.68, 15.734]]}, "structure_after_r2SCAN": {"cell_angstrom": [10.5, 10.5, 29.0], "elements": "Si Si O O Si O Si O Si Si O O O O O O Si O O Si O O Si O O O O O Si O O O O Si O O Si Si O O Si O Si Si O O Si Si O O O O O O Si O O O O O O O Si O O Si O Si Si O O Si O O O O O O Hf O Hf O O O Hf O O O O O O O Hf O O Hf O O O Hf O Hf Hf Hf Hf O Hf O Hf Hf O Hf O O O O O Hf O O Hf Hf O O Hf Hf O O O O O O O O O Hf Hf O O O Hf O Hf Hf O Mg O Mg O O O Mg O Mg Mg O Ta O Ta O Mg O O", "tags": "0101000011100001110111100100111111100110000111000101011000111001111011102221111221112111112212221111212212212112212121122121211112111222112111121111111111111111111", "positions_angstrom": [[4.026, 0.804, 6.273], [7.924, 3.615, 11.991], [7.85, 9.579, 5.427], [7.667, 6.727, 10.011], [6.425, 9.243, 6.185], [7.815, 1.216, 8.641], [9.622, 6.257, 6.102], [5.628, 2.714, 8.92], [4.62, 8.177, 10.72], [2.629, 2.696, 10.954], [1.594, 5.423, 11.825], [0.784, 2.546, 5.582], [5.471, 4.987, 5.633], [0.204, 5.222, 5.402], [9.85, 6.064, 7.721], [5.228, 7.625, 9.321], [6.835, 1.957, 9.707], [1.47, 9.947, 9.526], [6.724, 6.075, 7.694], [6.315, 6.42, 9.191], [10.444, 4.29, 9.76], [3.462, 3.909, 10.262], [0.203, 4.489, 11.364], [9.876, 7.841, 5.755], [8.093, 5.905, 5.593], [5.893, 8.758, 11.542], [2.8, 4.302, 5.521], [1.184, 4.244, 7.595], [8.304, 6.396, 11.44], [6.308, 0.824, 10.763], [1.606, 6.272, 9.299], [2.4, 1.761, 9.664], [4.154, 4.466, 13.287], [4.682, 4.007, 9.216], [5.635, 5.13, 9.86], [3.598, 0.368, 7.806], [8.024, 10.09, 8.55], [2.06, 6.596, 10.828], [3.741, 8.469, 13.905], [4.524, 2.376, 6.117], [1.084, 0.961, 5.885], [5.212, 10.276, 5.801], [9.383, 9.387, 5.997], [7.018, 9.947, 11.323], [7.026, 2.915, 13.077], [3.488, 2.124, 12.189], [1.238, 4.073, 5.983], [2.177, 0.593, 8.595], [4.113, 4.438, 7.774], [3.588, 9.39, 10.655], [6.049, 7.687, 5.786], [3.67, 6.887, 11.271], [2.629, 0.649, 5.405], [8.052, 9.556, 10.094], [5.049, 8.062, 14.836], [6.734, 9.429, 7.787], [9.28, 9.691, 7.602], [1.032, 0.646, 7.473], [7.693, 3.086, 10.489], [1.197, 3.083, 11.633], [1.388, 7.995, 11.29], [10.432, 10.447, 5.304], [4.257, 4.004, 6.217], [4.54, 8.257, 16.421], [7.414, 5.206, 12.17], [1.987, 9.48, 10.968], [7.73, 10.226, 12.756], [0.467, 5.274, 8.615], [3.593, 2.975, 13.611], [8.229, 7.702, 12.364], [1.657, 10.24, 12.34], [6.55, 6.152, 6.1], [5.844, 10.251, 22.657], [8.31, 8.832, 21.314], [3.294, 10.374, 22.77], [10.262, 4.339, 14.824], [2.228, 3.006, 14.453], [0.606, 1.559, 20.819], [5.69, 2.658, 16.142], [0.317, 10.402, 22.813], [10.146, 1.828, 22.46], [9.626, 10.286, 18.49], [0.568, 8.717, 20.771], [4.793, 2.283, 14.467], [9.913, 5.165, 22.327], [4.229, 10.253, 18.388], [9.325, 3.063, 19.665], [9.286, 7.117, 19.357], [1.904, 5.406, 16.79], [0.45, 5.294, 20.662], [3.405, 7.032, 22.698], [8.334, 4.98, 21.143], [4.983, 1.627, 19.008], [0.909, 3.491, 22.606], [8.778, 6.858, 22.788], [7.065, 10.436, 21.087], [1.376, 1.881, 17.132], [9.129, 2.09, 17.274], [5.79, 5.366, 20.682], [2.939, 7.045, 17.393], [5.873, 1.776, 20.851], [5.569, 8.745, 18.366], [4.549, 8.714, 22.208], [2.239, 3.487, 21.081], [10.686, 6.128, 15.645], [3.062, 8.741, 20.794], [1.95, 10.438, 21.164], [9.608, 4.842, 17.168], [4.601, 1.528, 22.461], [1.692, 9.123, 14.024], [2.195, 10.476, 15.24], [9.971, 8.507, 22.365], [0.718, 6.917, 22.669], [5.86, 8.547, 20.474], [3.139, 5.279, 20.853], [1.463, 3.416, 19.098], [6.126, 2.218, 23.469], [5.494, 4.881, 18.637], [6.631, 10.682, 19.093], [8.996, 3.437, 23.169], [7.275, 6.806, 21.27], [2.629, 3.529, 17.453], [8.384, 1.348, 21.739], [1.822, 7.083, 19.051], [4.668, 5.415, 22.362], [9.378, 4.963, 19.184], [7.264, 8.69, 17.469], [1.92, 8.742, 17.194], [4.642, 6.825, 18.525], [3.825, 3.492, 22.531], [1.6, 10.547, 19.054], [7.382, 5.554, 18.515], [9.536, 3.638, 12.257], [5.897, 7.244, 22.644], [3.079, 1.623, 20.939], [2.032, 6.942, 21.1], [10.55, 1.692, 18.736], [6.261, 2.888, 18.186], [6.357, 4.77, 23.148], [3.985, 3.458, 19.242], [2.564, 10.706, 17.154], [10.033, 9.183, 14.28], [0.238, 8.553, 18.62], [7.186, 3.285, 22.229], [9.814, 5.948, 11.424], [0.461, 2.771, 13.662], [1.603, 7.033, 14.533], [7.486, 1.244, 13.986], [9.288, 2.014, 14.546], [6.925, 1.142, 15.952], [5.246, 6.509, 14.438], [7.945, 10.741, 17.484], [8.705, 6.869, 15.004], [3.393, 6.259, 13.493], [6.063, 4.798, 13.779], [10.173, 7.537, 16.987], [8.948, 3.316, 15.858], [6.517, 8.807, 14.683], [8.338, 8.437, 14.053], [4.486, 4.485, 16.888], [8.294, 7.045, 17.441], [3.954, 1.863, 17.129], [7.177, 3.986, 15.546]]}, "run_times": ["melt and quench of 2 cells with the learned potential PET-MAD, 64 runs (163 atoms): 2,509 to 5,820 s each on 4 vCPUs (AMD EPYC, Intel Xeon).", "r²SCAN relaxation, 128 runs (163 atoms): 96 to 949 s each on 16 vCPUs (AMD EPYC, Intel Xeon).", "HSE06 single point, 4 runs (163 atoms): 372 to 1,101 s each on 16 vCPUs (AMD EPYC, Intel Xeon)."]}